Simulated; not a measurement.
{"material": "ScCu on β-Ga₂O₃(001)", "family": "contacts to zinc oxide and gallium oxide", "design": {"semiconductor": "beta-Ga2O3", "face": "(001)", "contact": "ScCu"}, "name": "ScCu on β-Ga₂O₃(001)", "semiconductor": "beta-Ga2O3", "semiconductor_face": "(001)", "contact": "ScCu", "contact_structure": "relaxed from COD 1523972", "contact_space_group": "Pm-3m", "spin": "none, so any magnetic order is left out", "terminating_element": null, "segregated_element": null, "method": "Periodic cells of alternating semiconductor and contact, each with two interfaces and its own orientation of the contact, which takes the strain. The learned potential PET-MAD chose each cell's endings and arrangement. The DFT code then relaxed all but the semiconductor's middle in r²SCAN (PAW, 480 eV). A barrier joins r²SCAN's Fermi level to the bulk's HSE06 band edges through the electrostatic potential in that middle. It and the interface energy are means of the cell's two interfaces. The interface energy is against the bulk semiconductor and the strained contact, whose strain energy is the learned potential's, at the chemical potentials given, which are in the middle of any range that is left free, and against the pure element for any added atoms. That with no reservoir has each cell at the potentials that favour it least, of those that the two crystals allow. A relaxation has settled once its forces are under 0.12 eV/Å and the next step promises under 0.03 eV, or once they are under 0.35 eV/Å and two steps have gained under 0.03 eV.", "check_against_measurements": {"summary": "This method failed its comparison with measurements on such contacts. Against published electron barriers of 28 contacts on ZnO and β-Ga₂O₃, it was 0.57 eV off (root mean square), and 0.28 eV too low on average. The difference between two contacts was 0.75 eV off, which is worse than the 0.25 eV of predicting none, as it makes barriers vary with the metal far more than measured ones do. Compounds and interface energies are unchecked. That comparison came before the search was made to favour stoichiometric faces, and a rerun of most of its cases was still worse than predicting none. The calculated gaps of ZnO and β-Ga₂O₃ are only 2.50 and 4.19 eV, against a measured 3.35 (as quoted in Allen's thesis, University of Canterbury, 2008) and 4.88 (as quoted by Mock et al., Physical Review B 96, 245205, 2017), so hole barriers are probably too low. So these values are this method's, and aren't known to be a real contact's.", "properties": {}}, "notes": ["every interface is clean and at 0 K; the search lets the outer 3 to 4 Å of each crystal mix, which for a reactive metal can take up most or all of the contact, as that may be only 11 Å thick", "the search is short and can miss the lowest arrangement, and the barriers have no image lowering or band bending", "the k-mesh is shifted to leave out the zone's centre, so states at a band's very edge aren't sampled; a negative barrier means that the Fermi level lies in the band, and its size is rough", "in choosing the cells, any more or less O than a stoichiometric face has was priced at whichever end of the semiconductor's range of chemical potentials favours it least"], "caution": "Some of these results are doubtful; see the notes after them.", "electron_barrier_eV": -0.18, "hole_barrier_eV": 4.37, "hse06_band_gap_eV": 4.19, "interface_energy_J_per_m2": -3.78, "interface_energy_with_no_reservoir_J_per_m2": -1.96, "values_are": "means over the cells", "cells_without_a_result": 0, "barrier_standard_error_eV": 0.19, "barrier_standard_error_is": "from the 0.27 eV by which such a contact's cells usually scatter", "chemical_potentials_against_the_elements_eV": {"Ga": -2.61, "O": -1.74, "Sc": -0.29, "Cu": -0.29}, "cells": [{"contact_face": "(110)", "contact_strains_percent": [-0.4, -5.3], "area_angstrom2": 55.9, "formula": "Cu21Ga48O81Sc24", "electron_barrier_eV": -0.19, "hole_barrier_eV": 4.37, "interface_energy_J_per_m2": -4.33, "rough_electron_barriers_at_the_semiconductors_upper_and_lower_faces_from_the_field_in_its_middle_eV": [0.09, -0.46], "k_mesh": [4, 4, 1], "largest_force_eV_per_angstrom": 0.112, "relaxation_settled": true, "thickest_mixed_layer_angstrom": 0.9, "contact_atoms": 45, "contact_atoms_over_3.6_angstrom_from_the_semiconductors": 21, "structure_from_the_learned_potential": {"lattice_angstrom": [[4.557, 6.128, 0.0], [-4.557, 6.128, 0.0], [0.215, 2.676, 37.698]], "species": ["Cu", "Cu", "Cu", "Sc", "Cu", "Sc", "Sc", "Cu", "Cu", "O", "O", "Sc", "Sc", "Sc", "Sc", "Sc", "O", "O", "O", "O", "O", "O", "Ga", "Ga", "O", "O", "O", "Ga", "Ga", "Ga", "Ga", "O", "O", "O", "O", "O", "O", "Ga", "Ga", "Ga", "O", "O", "O", "Ga", "Ga", "Ga", "O", "O", "O", "O", "O", "O", "Ga", "Ga", "Ga", "O", "O", "O", "Ga", "Ga", "Ga", "O", "O", "O", "O", "O", "O", "Ga", "Ga", "Ga", "O", "O", "O", "Ga", "Ga", "Ga", "O", "O", "O", "O", "O", "O", "Ga", "Ga", "Ga", "O", "O", "O", "Ga", "Ga", "Ga", "O", "O", "O", "O", "O", "O", "Ga", "Ga", "Ga", "O", "O", "O", "Ga", "Ga", "Ga", "O", "O", "O", "O", "O", "O", "Ga", "Ga", "Ga", "O", "O", "O", "Ga", "Ga", "Ga", "O", "O", "O", "O", "O", "O", "Ga", "Ga", "Ga", "Ga", "O", "Ga", "O", "O", "Ga", "O", "O", "O", "O", "O", "Sc", "Sc", "Sc", "Sc", "Cu", "O", "O", "Cu", "Cu", "Sc", "Sc", "Cu", "Sc", "Sc", "Cu", "Cu", "Cu", "Cu", "Cu", "Cu", "Cu", "Sc", "Sc", "Sc", "Sc", "Cu", "Cu", "Cu", "Cu", "Sc", "Sc", "Sc", "Sc"], "cartesian_positions_angstrom": [[-0.263, 7.398, -15.858], [0.184, 4.887, -15.824], [-1.727, 3.287, -15.487], [2.406, 3.203, -15.315], [0.112, 1.602, -15.427], [-2.293, 5.986, -15.241], [2.094, 6.676, -15.061], [-0.243, 11.354, -14.963], [0.527, 9.108, -14.379], [-1.6, 6.001, -13.232], [1.539, 6.09, -13.135], [-0.02, 4.654, -13.073], [3.057, 4.957, -12.458], [-3.069, 4.885, -12.45], [-1.501, 7.76, -12.231], [1.62, 7.82, -12.09], [1.64, 3.503, -12.066], [-1.592, 3.549, -11.908], [-0.006, 9.698, -11.723], [-0.01, 6.548, -10.938], [2.996, 6.326, -10.873], [-2.998, 6.251, -10.862], [1.467, 3.337, -10.184], [-1.451, 3.326, -10.064], [-1.584, 8.403, -10.009], [1.565, 8.42, -9.937], [0.02, 2.292, -9.892], [-0.02, 9.378, -9.883], [0.009, 0.413, -9.636], [-1.519, 6.518, -9.522], [1.506, 6.517, -9.492], [1.484, 4.68, -8.934], [-1.479, 4.698, -8.874], [-0.01, 10.855, -8.845], [-0.001, 6.754, -8.179], [3.024, 6.727, -8.177], [-3.025, 6.726, -8.178], [-0.002, 4.838, -7.398], [3.047, 4.88, -7.391], [-3.042, 4.889, -7.376], [-1.509, 9.069, -7.268], [1.512, 9.077, -7.244], [-0.005, 2.927, -7.201], [-3.033, 8.079, -6.836], [3.03, 8.073, -6.825], [0.0, 8.087, -6.805], [-1.513, 5.209, -6.287], [-0.002, 11.347, -6.274], [1.518, 5.192, -6.302], [3.03, 7.613, -5.076], [-0.001, 7.611, -5.072], [-3.032, 7.623, -5.082], [-1.519, 4.751, -4.484], [0.0, 10.878, -4.484], [1.519, 4.751, -4.484], [-1.519, 9.885, -4.196], [0.0, 3.757, -4.196], [1.519, 9.885, -4.196], [-1.519, 7.976, -3.866], [0.0, 1.848, -3.866], [1.519, 7.976, -3.866], [-1.519, 6.085, -3.178], [0.0, 12.213, -3.178], [1.519, 6.085, -3.178], [3.038, 8.141, -2.462], [0.0, 8.141, -2.462], [-3.038, 8.141, -2.462], [3.038, 6.251, -1.775], [0.0, 6.251, -1.775], [-3.038, 6.251, -1.775], [3.038, 4.341, -1.445], [0.0, 4.341, -1.445], [-3.038, 4.341, -1.445], [-1.519, 3.348, -1.156], [0.0, 9.476, -1.156], [1.519, 3.348, -1.156], [-1.519, 6.604, -0.616], [0.0, 0.476, -0.616], [1.519, 6.604, -0.616], [-1.519, 2.88, 0.616], [0.0, 9.008, 0.616], [1.519, 2.88, 0.616], [-1.519, 6.136, 1.156], [0.0, 0.008, 1.156], [1.519, 6.136, 1.156], [3.038, 5.143, 1.445], [0.0, 5.143, 1.445], [-3.038, 5.143, 1.445], [-1.519, 9.361, 1.775], [0.0, 3.233, 1.775], [1.519, 9.361, 1.775], [-1.519, 7.471, 2.462], [0.0, 1.343, 2.462], [1.519, 7.471, 2.462], [-1.519, 3.399, 3.178], [0.0, 9.527, 3.178], [1.519, 3.399, 3.178], [3.038, 7.636, 3.866], [0.0, 7.636, 3.866], [-3.038, 7.636, 3.866], [3.038, 5.727, 4.196], [0.0, 5.727, 4.196], [-3.038, 5.727, 4.196], [-1.519, 4.734, 4.484], [0.0, 10.861, 4.484], [1.519, 4.734, 4.484], [-1.518, 7.985, 5.061], [-0.004, 1.876, 5.051], [1.523, 8.0, 5.061], [-1.524, 4.312, 6.3], [0.026, 10.402, 6.274], [1.498, 4.273, 6.265], [-0.007, 1.429, 6.805], [-1.52, 7.508, 6.812], [1.53, 7.549, 6.816], [-3.056, 6.578, 7.223], [0.015, 6.576, 7.233], [3.044, 6.554, 7.21], [3.037, 4.613, 7.336], [-3.016, 4.663, 7.444], [-0.02, 4.657, 7.432], [-0.01, 2.756, 8.142], [-1.516, 8.858, 8.121], [1.528, 8.855, 8.193], [1.515, 4.802, 8.763], [0.032, 10.899, 8.792], [-1.544, 4.871, 8.944], [1.529, 2.927, 9.478], [-0.025, 9.037, 9.498], [-1.527, 3.007, 9.545], [0.029, 12.204, 10.022], [3.087, 7.184, 10.041], [1.561, 6.095, 10.011], [-3.061, 7.204, 10.131], [0.039, 7.19, 10.159], [-1.504, 6.069, 10.574], [-1.524, 9.56, 10.607], [0.004, 3.274, 10.722], [1.491, 9.26, 10.863], [-0.047, 11.872, 11.918], [1.526, 5.709, 11.857], [0.115, 1.826, 12.081], [0.919, 7.632, 12.267], [-3.059, 4.465, 12.469], [2.82, 4.193, 12.424], [-0.427, 4.837, 12.563], [1.748, 2.472, 12.992], [-0.002, 9.297, 13.092], [-1.761, 6.804, 13.461], [-1.436, 2.828, 14.061], [1.061, 2.883, 14.869], [0.148, 9.038, 15.1], [-2.328, 4.781, 15.244], [0.124, 5.7, 15.181], [-4.498, 6.25, 15.207], [2.193, 7.221, 15.352], [2.619, 4.764, 15.757], [-1.91, 7.191, 15.864], [0.412, 7.318, 17.364], [0.401, 10.718, 17.283], [0.611, 1.35, 17.534], [0.623, 4.535, 17.569], [-1.798, 9.07, 17.72], [2.859, 6.147, 18.074], [-1.625, 2.957, 17.117], [-1.898, 5.847, 17.997], [-1.625, 7.654, 20.034], [2.718, 4.273, 20.16], [2.712, 7.628, 20.473], [-1.759, 4.358, 20.242], [0.349, 2.855, 19.867], [0.46, 5.883, 20.014], [0.686, 9.062, 19.505], [-3.884, 6.079, 20.49]]}, "structure_relaxed_in_r2scan": {"lattice_angstrom": [[4.557, 6.128, 0.0], [-4.557, 6.128, 0.0], [0.314, 2.603, 37.841]], "species": ["Cu", "Cu", "Cu", "Sc", "Cu", "Sc", "Sc", "Cu", "Cu", "O", "O", "Sc", "Sc", "Sc", "Sc", "Sc", "O", "O", "O", "O", "O", "O", "Ga", "Ga", "O", "O", "O", "Ga", "Ga", "Ga", "Ga", "O", "O", "O", "O", "O", "O", "Ga", "Ga", "Ga", "O", "O", "O", "Ga", "Ga", "Ga", "O", "O", "O", "O", "O", "O", "Ga", "Ga", "Ga", "O", "O", "O", "Ga", "Ga", "Ga", "O", "O", "O", "O", "O", "O", "Ga", "Ga", "Ga", "O", "O", "O", "Ga", "Ga", "Ga", "O", "O", "O", "O", "O", "O", "Ga", "Ga", "Ga", "O", "O", "O", "Ga", "Ga", "Ga", "O", "O", "O", "O", "O", "O", "Ga", "Ga", "Ga", "O", "O", "O", "Ga", "Ga", "Ga", "O", "O", "O", "O", "O", "O", "Ga", "Ga", "Ga", "O", "O", "O", "Ga", "Ga", "Ga", "O", "O", "O", "O", "O", "O", "Ga", "Ga", "Ga", "Ga", "O", "Ga", "O", "O", "Ga", "O", "O", "O", "O", "O", "Sc", "Sc", "Sc", "Sc", "Cu", "O", "O", "Cu", "Cu", "Sc", "Sc", "Cu", "Sc", "Sc", "Cu", "Cu", "Cu", "Cu", "Cu", "Cu", "Cu", "Sc", "Sc", "Sc", "Sc", "Cu", "Cu", "Cu", "Cu", "Sc", "Sc", "Sc", "Sc"], "cartesian_positions_angstrom": [[-0.318, 7.626, -15.801], [0.063, 5.03, -15.804], [-1.826, 3.434, -15.455], [2.226, 3.39, -15.468], [0.027, 1.756, -15.59], [-2.324, 6.169, -15.233], [2.011, 6.711, -15.159], [-0.314, 11.512, -15.213], [0.458, 9.418, -14.505], [-1.643, 6.324, -13.208], [1.651, 6.432, -13.116], [0.018, 5.069, -12.792], [3.097, 5.188, -12.49], [-3.039, 5.164, -12.396], [-1.488, 8.278, -12.711], [1.668, 8.312, -12.461], [1.66, 3.764, -12.001], [-1.562, 3.791, -11.88], [0.029, 9.841, -11.823], [0.023, 6.023, -10.79], [3.1, 6.132, -10.705], [-3.058, 6.102, -10.662], [1.522, 3.282, -10.189], [-1.453, 3.285, -10.082], [-1.513, 8.315, -10.19], [1.553, 8.341, -10.148], [0.034, 2.26, -9.944], [0.0, 9.37, -10.001], [0.013, 0.372, -9.516], [-1.477, 6.422, -9.61], [1.523, 6.4, -9.614], [1.547, 4.569, -8.848], [-1.513, 4.594, -8.804], [0.008, 10.718, -8.781], [0.016, 6.688, -8.195], [3.038, 6.682, -8.143], [-3.025, 6.68, -8.13], [0.008, 4.792, -7.417], [3.043, 4.801, -7.409], [-3.032, 4.815, -7.392], [-1.507, 8.991, -7.203], [1.522, 8.999, -7.196], [0.002, 2.88, -7.138], [-3.032, 8.017, -6.821], [3.04, 8.01, -6.818], [0.008, 7.999, -6.83], [-1.506, 5.18, -6.271], [-0.0, 11.304, -6.264], [1.521, 5.167, -6.281], [3.035, 7.609, -5.032], [0.002, 7.611, -5.041], [-3.034, 7.614, -5.034], [-1.519, 4.751, -4.484], [0.0, 10.878, -4.484], [1.519, 4.751, -4.484], [-1.519, 9.885, -4.196], [0.0, 3.757, -4.196], [1.519, 9.885, -4.196], [-1.519, 7.976, -3.866], [0.0, 1.848, -3.866], [1.519, 7.976, -3.866], [-1.519, 6.085, -3.178], [0.0, 12.213, -3.178], [1.519, 6.085, -3.178], [3.038, 8.141, -2.462], [0.0, 8.141, -2.462], [-3.038, 8.141, -2.462], [3.038, 6.251, -1.775], [0.0, 6.251, -1.775], [-3.038, 6.251, -1.775], [3.038, 4.341, -1.445], [0.0, 4.341, -1.445], [-3.038, 4.341, -1.445], [-1.519, 3.348, -1.156], [0.0, 9.476, -1.156], [1.519, 3.348, -1.156], [-1.519, 6.604, -0.616], [0.0, 0.476, -0.616], [1.519, 6.604, -0.616], [-1.519, 2.88, 0.616], [0.0, 9.008, 0.616], [1.519, 2.88, 0.616], [-1.519, 6.136, 1.156], [0.0, 0.008, 1.156], [1.519, 6.136, 1.156], [3.038, 5.143, 1.445], [0.0, 5.143, 1.445], [-3.038, 5.143, 1.445], [-1.519, 9.361, 1.775], [0.0, 3.233, 1.775], [1.519, 9.361, 1.775], [-1.519, 7.471, 2.462], [0.0, 1.343, 2.462], [1.519, 7.471, 2.462], [-1.519, 3.399, 3.178], [0.0, 9.527, 3.178], [1.519, 3.399, 3.178], [3.038, 7.636, 3.866], [0.0, 7.636, 3.866], [-3.038, 7.636, 3.866], [3.038, 5.727, 4.196], [0.0, 5.727, 4.196], [-3.038, 5.727, 4.196], [-1.519, 4.734, 4.484], [0.0, 10.861, 4.484], [1.519, 4.734, 4.484], [-1.518, 7.973, 5.035], [-0.001, 1.856, 5.022], [1.521, 7.982, 5.033], [-1.523, 4.272, 6.257], [0.022, 10.391, 6.252], [1.507, 4.266, 6.246], [0.0, 1.414, 6.8], [-1.518, 7.512, 6.816], [1.526, 7.537, 6.812], [-3.046, 6.549, 7.142], [0.01, 6.551, 7.156], [3.044, 6.536, 7.12], [3.041, 4.602, 7.361], [-3.009, 4.631, 7.441], [-0.024, 4.625, 7.434], [0.013, 2.738, 8.101], [-1.51, 8.858, 8.101], [1.514, 8.842, 8.156], [1.514, 4.812, 8.747], [0.033, 10.912, 8.772], [-1.525, 4.82, 8.842], [1.536, 2.923, 9.495], [-0.016, 9.041, 9.54], [-1.534, 2.983, 9.566], [0.038, 12.22, 10.025], [3.077, 7.16, 9.942], [1.536, 6.118, 10.006], [-3.032, 7.196, 10.087], [0.002, 7.18, 10.141], [-1.518, 6.018, 10.538], [-1.521, 9.568, 10.595], [0.016, 3.22, 10.682], [1.494, 9.274, 10.811], [-0.023, 11.881, 11.884], [1.53, 5.7, 11.815], [0.153, 1.838, 12.143], [0.9, 7.595, 12.383], [-3.013, 4.469, 12.497], [2.86, 4.234, 12.429], [-0.432, 4.898, 12.618], [1.757, 2.59, 13.007], [0.013, 9.346, 13.074], [-1.726, 6.808, 13.628], [-1.416, 2.902, 14.093], [1.11, 2.876, 14.911], [0.104, 9.049, 15.086], [-2.375, 4.792, 15.34], [0.11, 5.7, 15.217], [-4.483, 6.272, 15.302], [2.2, 7.232, 15.3], [2.613, 4.771, 15.797], [-1.904, 7.211, 15.973], [0.386, 7.358, 17.383], [0.396, 10.657, 17.303], [0.597, 1.428, 17.588], [0.591, 4.485, 17.561], [-1.77, 9.069, 17.819], [2.849, 6.101, 18.098], [-1.703, 2.916, 17.157], [-1.928, 5.825, 18.07], [-1.715, 7.639, 20.158], [2.69, 4.252, 20.315], [2.693, 7.671, 20.475], [-1.817, 4.528, 20.443], [0.291, 2.962, 19.906], [0.47, 5.978, 20.044], [0.64, 9.131, 19.668], [-4.021, 6.12, 20.418]]}}, {"contact_face": "(100)", "contact_strains_percent": [-5.3, -6.1], "area_angstrom2": 74.5, "formula": "Cu32Ga63O100Sc40", "electron_barrier_eV": -0.18, "hole_barrier_eV": 4.37, "interface_energy_J_per_m2": -3.24, "rough_electron_barriers_at_the_semiconductors_upper_and_lower_faces_from_the_field_in_its_middle_eV": [-0.05, -0.31], "k_mesh": [4, 2, 1], "largest_force_eV_per_angstrom": 0.189, "relaxation_settled": true, "thickest_mixed_layer_angstrom": 2.5, "contact_atoms": 72, "contact_atoms_over_3.6_angstrom_from_the_semiconductors": 38, "structure_from_the_learned_potential": {"lattice_angstrom": [[-6.077, 0.0, 0.0], [0.0, -12.256, 0.0], [-1.724, 6.23, 38.737]], "species": ["Cu", "Cu", "Cu", "Cu", "Cu", "Cu", "Cu", "Cu", "Ga", "Ga", "O", "Sc", "Sc", "Sc", "Sc", "Sc", "Sc", "O", "O", "O", "O", "O", "Sc", "O", "Sc", "Ga", "Ga", "O", "O", "Ga", "Ga", "Ga", "Ga", "O", "O", "O", "O", "O", "O", "O", "O", "Ga", "Ga", "Ga", "Ga", "O", "O", "O", "O", "Ga", "Ga", "Ga", "Ga", "O", "O", "O", "O", "O", "O", "O", "O", "Ga", "Ga", "Ga", "Ga", "O", "O", "O", "O", "Ga", "Ga", "Ga", "Ga", "O", "O", "O", "O", "O", "O", "O", "O", "Ga", "Ga", "Ga", "Ga", "O", "O", "O", "O", "Ga", "Ga", "Ga", "Ga", "O", "O", "O", "O", "O", "O", "O", "O", "Ga", "Ga", "Ga", "Ga", "O", "O", "O", "O", "Ga", "Ga", "Ga", "Ga", "O", "O", "O", "O", "O", "O", "O", "O", "Ga", "Ga", "Ga", "Ga", "O", "O", "O", "O", "Ga", "Ga", "Ga", "Ga", "O", "O", "O", "O", "O", "O", "O", "O", "Ga", "Ga", "Ga", "Ga", "O", "O", "O", "O", "Ga", "Ga", "Ga", "Ga", "O", "O", "O", "O", "O", "O", "O", "O", "Ga", "Ga", "Ga", "Ga", "Ga", "Ga", "Ga", "O", "O", "O", "O", "O", "O", "O", "Sc", "O", "O", "O", "Sc", "Sc", "Sc", "Sc", "Sc", "O", "Sc", "Sc", "Cu", "Cu", "Cu", "Cu", "Cu", "Cu", "Cu", "Cu", "Sc", "Sc", "Sc", "Sc", "Sc", "Sc", "Sc", "Sc", "Cu", "Cu", "Cu", "Cu", "Cu", "Cu", "Cu", "Cu", "Sc", "Sc", "Sc", "Sc", "Sc", "Sc", "Sc", "Sc", "Cu", "Cu", "Cu", "Cu", "Cu", "Cu", "Cu", "Cu", "Sc", "Sc", "Sc", "Sc", "Sc", "Sc", "Sc", "Sc"], "cartesian_positions_angstrom": [[-4.73, -5.798, -14.466], [-4.68, -3.154, -14.349], [-4.597, -12.259, -14.12], [-1.511, -12.333, -14.069], [-1.426, -3.199, -14.159], [-1.447, -5.817, -14.11], [-1.511, -9.438, -13.524], [-4.595, -9.451, -13.558], [-3.125, -1.748, -12.981], [-5.99, -1.684, -12.891], [-4.549, -5.838, -12.556], [-6.04, -7.356, -12.451], [-3.085, -7.353, -12.489], [-6.082, -11.2, -11.986], [-3.053, -11.217, -12.005], [-6.04, -4.417, -11.984], [-3.057, -4.431, -12.0], [-1.534, -11.992, -10.672], [-0.067, -6.143, -10.708], [-2.962, -6.152, -10.719], [-4.551, -12.007, -10.635], [-1.52, -3.92, -10.636], [-1.515, -1.887, -10.593], [-4.548, -3.951, -10.512], [-4.552, -1.936, -10.409], [-4.556, -8.797, -10.426], [-1.523, -8.786, -10.424], [-6.08, -9.952, -10.013], [-3.04, -9.944, -10.015], [-4.553, -5.759, -9.575], [-1.519, -5.744, -9.528], [0.004, -11.67, -9.219], [-3.037, -11.668, -9.229], [-3.005, -1.388, -9.015], [-0.026, -1.385, -9.02], [-4.558, -7.622, -8.868], [-1.52, -7.644, -8.841], [-3.043, -5.493, -8.207], [-6.069, -5.494, -8.204], [-1.518, -11.64, -8.005], [-4.554, -11.658, -7.989], [-3.036, -7.431, -7.483], [-0.0, -7.43, -7.483], [-1.522, -1.346, -7.419], [-4.558, -1.319, -7.328], [-1.518, -3.234, -7.313], [-4.558, -3.212, -7.316], [-6.073, -9.351, -7.193], [-3.04, -9.351, -7.193], [-3.04, -4.194, -6.859], [0.002, -4.195, -6.858], [-1.518, -10.23, -6.724], [-4.556, -10.229, -6.717], [-4.556, -7.092, -6.303], [-3.022, -0.998, -6.3], [-1.518, -7.086, -6.299], [-0.019, -0.999, -6.302], [-4.558, -10.816, -5.02], [-3.041, -4.596, -5.085], [-1.52, -10.804, -5.022], [0.002, -4.596, -5.084], [-4.557, -7.505, -4.484], [-3.038, -1.377, -4.484], [-1.519, -7.505, -4.484], [0.0, -1.377, -4.484], [-4.557, -2.371, -4.196], [-3.038, -8.498, -4.196], [-1.519, -2.371, -4.196], [0.0, -8.498, -4.196], [-4.557, -4.28, -3.866], [-3.038, -10.408, -3.866], [-1.519, -4.28, -3.866], [0.0, -10.408, -3.866], [-4.557, -6.171, -3.178], [-3.038, -0.043, -3.178], [-1.519, -6.171, -3.178], [0.0, -0.043, -3.178], [-4.557, -10.242, -2.462], [-3.038, -4.115, -2.462], [-1.519, -10.242, -2.462], [0.0, -4.115, -2.462], [-4.557, -12.133, -1.775], [-3.038, -6.005, -1.775], [-1.519, -12.133, -1.775], [0.0, -6.005, -1.775], [-4.557, -1.787, -1.445], [-3.038, -7.915, -1.445], [-1.519, -1.787, -1.445], [0.0, -7.915, -1.445], [-4.557, -8.908, -1.156], [-3.038, -2.78, -1.156], [-1.519, -8.908, -1.156], [0.0, -2.78, -1.156], [-4.557, -5.652, -0.616], [-3.038, -11.78, -0.616], [-1.519, -5.652, -0.616], [0.0, -11.78, -0.616], [-4.557, -9.376, 0.616], [-3.038, -3.248, 0.616], [-1.519, -9.376, 0.616], [0.0, -3.248, 0.616], [-4.557, -6.119, 1.156], [-3.038, -12.247, 1.156], [-1.519, -6.119, 1.156], [0.0, -12.247, 1.156], [-4.557, -0.985, 1.445], [-3.038, -7.113, 1.445], [-1.519, -0.985, 1.445], [0.0, -7.113, 1.445], [-4.557, -2.894, 1.775], [-3.038, -9.022, 1.775], [-1.519, -2.894, 1.775], [0.0, -9.022, 1.775], [-4.557, -4.785, 2.462], [-3.038, -10.913, 2.462], [-1.519, -4.785, 2.462], [0.0, -10.913, 2.462], [-4.557, -8.857, 3.178], [-3.038, -2.729, 3.178], [-1.519, -8.857, 3.178], [0.0, -2.729, 3.178], [-4.557, -10.747, 3.866], [-3.038, -4.619, 3.866], [-1.519, -10.747, 3.866], [0.0, -4.619, 3.866], [-4.557, -0.401, 4.196], [-3.038, -6.529, 4.196], [-1.519, -0.401, 4.196], [0.0, -6.529, 4.196], [-4.557, -7.522, 4.484], [-3.038, -1.394, 4.484], [-1.519, -7.522, 4.484], [0.0, -1.394, 4.484], [-4.557, -4.306, 5.103], [-3.041, -10.366, 5.038], [-1.52, -4.27, 5.087], [0.004, -10.374, 5.046], [-4.541, -7.969, 6.264], [-3.06, -1.87, 6.273], [-1.491, -7.853, 6.333], [-0.02, -1.889, 6.248], [-3.009, -10.856, 6.758], [-1.524, -4.714, 6.837], [-6.083, -10.859, 6.778], [-4.565, -4.737, 6.877], [-1.512, -11.851, 7.134], [-4.545, -11.794, 7.236], [-3.025, -5.653, 7.376], [-0.024, -5.652, 7.369], [-4.592, -1.5, 7.362], [-1.546, -1.49, 7.374], [-3.056, -7.603, 7.446], [-6.004, -7.604, 7.475], [-2.852, -9.532, 8.088], [-4.597, -3.353, 8.174], [-1.578, -3.365, 8.245], [-0.036, -9.587, 8.167], [-0.079, -1.312, 8.707], [-4.515, -7.631, 8.789], [-3.079, -1.242, 8.838], [-1.48, -7.499, 8.963], [-3.137, -3.078, 9.45], [-3.375, -11.923, 9.827], [-0.08, -3.049, 9.584], [-4.447, -9.45, 9.262], [-1.433, -9.373, 9.547], [-1.523, -5.973, 9.946], [0.061, 0.04, 9.988], [-1.59, -11.239, 10.012], [-0.156, -4.772, 10.409], [-2.844, -4.693, 10.421], [-4.569, -2.768, 10.741], [-6.339, -9.289, 11.244], [-2.998, -9.289, 11.296], [-1.282, -2.461, 11.104], [-4.538, -4.76, 11.665], [-1.542, -6.548, 11.743], [-4.557, -6.755, 11.597], [-3.294, 0.029, 11.869], [-1.708, -10.565, 12.298], [-4.908, -1.446, 12.248], [-1.503, -4.343, 12.255], [-4.751, -10.566, 11.993], [-1.806, -1.295, 12.678], [-0.275, 0.144, 12.38], [-6.081, -7.612, 12.448], [-3.063, -7.64, 12.465], [-3.444, -2.998, 14.068], [-3.497, -5.485, 14.285], [-3.666, -9.458, 14.352], [-0.11, -9.364, 14.456], [-3.466, 0.289, 14.417], [-0.032, 0.332, 14.429], [-0.04, -2.976, 14.224], [0.091, -5.465, 14.331], [-1.759, -4.374, 15.882], [-1.747, -1.408, 15.834], [-1.823, -10.591, 15.99], [-1.759, -7.471, 15.514], [-4.769, -4.401, 16.474], [-4.768, -1.443, 15.965], [-4.844, -10.63, 16.439], [-4.78, -7.472, 15.802], [-3.072, -6.145, 17.593], [-3.084, -2.771, 17.785], [-3.126, -0.052, 17.782], [-3.128, -8.815, 17.618], [-0.427, -6.127, 17.565], [-0.415, -2.78, 17.756], [-0.411, -0.064, 17.78], [-0.434, -8.801, 17.546], [-1.745, -4.464, 19.41], [-1.747, -1.408, 19.719], [-1.75, -10.531, 19.307], [-1.74, -7.445, 19.578], [-4.792, -4.487, 19.595], [-4.8, -1.467, 19.387], [-4.791, -10.618, 19.488], [-4.808, -7.457, 19.264], [-3.259, -5.839, 21.319], [-3.332, -2.988, 21.285], [-3.427, 0.0, 21.207], [-3.397, -8.954, 21.04], [-0.242, -5.822, 21.355], [-0.175, -2.99, 21.31], [-0.084, 0.034, 21.239], [-0.109, -8.998, 21.109], [-1.754, -4.389, 23.149], [-1.802, -1.44, 23.036], [-1.783, -10.573, 22.511], [-1.766, -7.537, 22.833], [-4.762, -4.386, 23.251], [-4.789, -1.442, 23.051], [-4.724, -10.543, 22.844], [-4.784, -7.49, 22.805]]}, "structure_relaxed_in_r2scan": {"lattice_angstrom": [[-6.077, 0.0, 0.0], [0.0, -12.256, 0.0], [-1.672, 6.336, 38.689]], "species": ["Cu", "Cu", "Cu", "Cu", "Cu", "Cu", "Cu", "Cu", "Ga", "Ga", "O", "Sc", "Sc", "Sc", "Sc", "Sc", "Sc", "O", "O", "O", "O", "O", "Sc", "O", "Sc", "Ga", "Ga", "O", "O", "Ga", "Ga", "Ga", "Ga", "O", "O", "O", "O", "O", "O", "O", "O", "Ga", "Ga", "Ga", "Ga", "O", "O", "O", "O", "Ga", "Ga", "Ga", "Ga", "O", "O", "O", "O", "O", "O", "O", "O", "Ga", "Ga", "Ga", "Ga", "O", "O", "O", "O", "Ga", "Ga", "Ga", "Ga", "O", "O", "O", "O", "O", "O", "O", "O", "Ga", "Ga", "Ga", "Ga", "O", "O", "O", "O", "Ga", "Ga", "Ga", "Ga", "O", "O", "O", "O", "O", "O", "O", "O", "Ga", "Ga", "Ga", "Ga", "O", "O", "O", "O", "Ga", "Ga", "Ga", "Ga", "O", "O", "O", "O", "O", "O", "O", "O", "Ga", "Ga", "Ga", "Ga", "O", "O", "O", "O", "Ga", "Ga", "Ga", "Ga", "O", "O", "O", "O", "O", "O", "O", "O", "Ga", "Ga", "Ga", "Ga", "O", "O", "O", "O", "Ga", "Ga", "Ga", "Ga", "O", "O", "O", "O", "O", "O", "O", "O", "Ga", "Ga", "Ga", "Ga", "Ga", "Ga", "Ga", "O", "O", "O", "O", "O", "O", "O", "Sc", "O", "O", "O", "Sc", "Sc", "Sc", "Sc", "Sc", "O", "Sc", "Sc", "Cu", "Cu", "Cu", "Cu", "Cu", "Cu", "Cu", "Cu", "Sc", "Sc", "Sc", "Sc", "Sc", "Sc", "Sc", "Sc", "Cu", "Cu", "Cu", "Cu", "Cu", "Cu", "Cu", "Cu", "Sc", "Sc", "Sc", "Sc", "Sc", "Sc", "Sc", "Sc", "Cu", "Cu", "Cu", "Cu", "Cu", "Cu", "Cu", "Cu", "Sc", "Sc", "Sc", "Sc", "Sc", "Sc", "Sc", "Sc"], "cartesian_positions_angstrom": [[-4.85, -5.897, -14.437], [-4.735, -3.255, -14.312], [-4.654, -12.42, -14.118], [-1.49, -12.397, -14.101], [-1.408, -3.386, -14.196], [-1.423, -5.948, -14.09], [-1.436, -9.626, -13.746], [-4.692, -9.628, -13.75], [-3.063, -1.853, -13.018], [-6.11, -1.78, -12.923], [-4.521, -5.972, -12.552], [-6.031, -7.495, -12.418], [-3.056, -7.462, -12.447], [-6.094, -11.273, -12.059], [-3.057, -11.305, -12.121], [-6.05, -4.515, -11.982], [-3.058, -4.516, -11.985], [-1.547, -12.059, -10.635], [-0.044, -6.205, -10.669], [-2.976, -6.21, -10.67], [-4.552, -12.059, -10.638], [-1.523, -4.012, -10.58], [-1.53, -1.974, -10.567], [-4.549, -3.998, -10.512], [-4.569, -1.969, -10.541], [-4.558, -8.815, -10.38], [-1.521, -8.794, -10.382], [-6.083, -9.98, -10.0], [-3.041, -9.96, -9.997], [-4.55, -5.781, -9.577], [-1.512, -5.761, -9.529], [-0.007, -11.707, -9.27], [-3.042, -11.7, -9.291], [-3.047, -1.4, -8.923], [-0.01, -1.398, -8.931], [-4.555, -7.62, -8.768], [-1.516, -7.638, -8.749], [-3.037, -5.483, -8.17], [-6.075, -5.482, -8.169], [-1.525, -11.63, -7.995], [-4.56, -11.631, -7.998], [-3.036, -7.405, -7.465], [0.001, -7.404, -7.465], [-1.522, -1.313, -7.41], [-4.554, -1.311, -7.406], [-1.521, -3.209, -7.233], [-4.559, -3.206, -7.225], [-6.074, -9.321, -7.087], [-3.041, -9.319, -7.084], [-3.041, -4.188, -6.851], [-0.0, -4.187, -6.85], [-1.52, -10.242, -6.741], [-4.557, -10.248, -6.738], [-4.557, -7.04, -6.254], [-3.037, -0.977, -6.272], [-1.518, -7.035, -6.25], [-0.001, -0.98, -6.276], [-4.558, -10.79, -5.003], [-3.038, -4.586, -5.052], [-1.519, -10.786, -5.005], [-0.0, -4.586, -5.052], [-4.557, -7.505, -4.484], [-3.038, -1.377, -4.484], [-1.519, -7.505, -4.484], [0.0, -1.377, -4.484], [-4.557, -2.371, -4.196], [-3.038, -8.498, -4.196], [-1.519, -2.371, -4.196], [0.0, -8.498, -4.196], [-4.557, -4.28, -3.866], [-3.038, -10.408, -3.866], [-1.519, -4.28, -3.866], [0.0, -10.408, -3.866], [-4.557, -6.171, -3.178], [-3.038, -0.043, -3.178], [-1.519, -6.171, -3.178], [0.0, -0.043, -3.178], [-4.557, -10.242, -2.462], [-3.038, -4.115, -2.462], [-1.519, -10.242, -2.462], [0.0, -4.115, -2.462], [-4.557, -12.133, -1.775], [-3.038, -6.005, -1.775], [-1.519, -12.133, -1.775], [0.0, -6.005, -1.775], [-4.557, -1.787, -1.445], [-3.038, -7.915, -1.445], [-1.519, -1.787, -1.445], [0.0, -7.915, -1.445], [-4.557, -8.908, -1.156], [-3.038, -2.78, -1.156], [-1.519, -8.908, -1.156], [0.0, -2.78, -1.156], [-4.557, -5.652, -0.616], [-3.038, -11.78, -0.616], [-1.519, -5.652, -0.616], [0.0, -11.78, -0.616], [-4.557, -9.376, 0.616], [-3.038, -3.248, 0.616], [-1.519, -9.376, 0.616], [0.0, -3.248, 0.616], [-4.557, -6.119, 1.156], [-3.038, -12.247, 1.156], [-1.519, -6.119, 1.156], [0.0, -12.247, 1.156], [-4.557, -0.985, 1.445], [-3.038, -7.113, 1.445], [-1.519, -0.985, 1.445], [0.0, -7.113, 1.445], [-4.557, -2.894, 1.775], [-3.038, -9.022, 1.775], [-1.519, -2.894, 1.775], [0.0, -9.022, 1.775], [-4.557, -4.785, 2.462], [-3.038, -10.913, 2.462], [-1.519, -4.785, 2.462], [0.0, -10.913, 2.462], [-4.557, -8.857, 3.178], [-3.038, -2.729, 3.178], [-1.519, -8.857, 3.178], [0.0, -2.729, 3.178], [-4.557, -10.747, 3.866], [-3.038, -4.619, 3.866], [-1.519, -10.747, 3.866], [0.0, -4.619, 3.866], [-4.557, -0.401, 4.196], [-3.038, -6.529, 4.196], [-1.519, -0.401, 4.196], [0.0, -6.529, 4.196], [-4.557, -7.522, 4.484], [-3.038, -1.394, 4.484], [-1.519, -7.522, 4.484], [0.0, -1.394, 4.484], [-4.553, -4.32, 5.069], [-3.041, -10.39, 5.007], [-1.52, -4.281, 5.04], [-0.001, -10.392, 5.022], [-4.546, -8.004, 6.228], [-3.081, -1.886, 6.238], [-1.467, -7.895, 6.285], [-0.028, -1.903, 6.231], [-3.024, -10.869, 6.763], [-1.517, -4.716, 6.818], [-6.098, -10.849, 6.793], [-4.548, -4.732, 6.881], [-1.52, -11.874, 7.03], [-4.565, -11.823, 7.134], [-3.015, -5.697, 7.246], [-0.007, -5.675, 7.258], [-4.607, -1.532, 7.396], [-1.582, -1.503, 7.385], [-3.038, -7.642, 7.415], [-5.994, -7.625, 7.491], [-2.833, -9.524, 8.02], [-4.604, -3.376, 8.155], [-1.606, -3.384, 8.158], [-0.019, -9.586, 8.155], [-0.139, -1.364, 8.701], [-4.483, -7.628, 8.741], [-3.145, -1.229, 8.767], [-1.463, -7.508, 8.897], [-3.101, -3.036, 9.567], [-3.536, -11.91, 9.849], [-0.115, -3.116, 9.533], [-4.398, -9.415, 9.358], [-1.449, -9.418, 9.551], [-1.635, -6.013, 9.914], [0.031, 0.009, 9.997], [-1.61, -11.295, 9.926], [-0.242, -4.829, 10.332], [-2.98, -4.808, 10.34], [-4.666, -2.776, 10.729], [-6.163, -9.42, 11.075], [-2.727, -9.194, 11.201], [-1.608, -2.573, 10.84], [-4.65, -4.797, 11.64], [-1.585, -6.595, 11.696], [-4.594, -6.81, 11.604], [-3.22, 0.021, 11.813], [-1.655, -10.633, 12.254], [-4.743, -1.515, 12.351], [-1.617, -4.464, 12.227], [-4.68, -10.588, 12.102], [-1.715, -1.444, 12.543], [-0.235, -0.018, 12.109], [-6.129, -7.732, 12.32], [-3.108, -7.659, 12.525], [-3.382, -3.113, 14.005], [-3.538, -5.537, 14.256], [-3.605, -9.526, 14.332], [-0.032, -9.386, 14.348], [-3.436, 0.208, 14.365], [0.076, 0.361, 14.33], [0.055, -3.236, 13.989], [0.02, -5.673, 14.296], [-1.754, -4.46, 15.861], [-1.676, -1.52, 15.653], [-1.76, -10.653, 15.874], [-1.748, -7.538, 15.498], [-4.801, -4.459, 16.405], [-4.742, -1.549, 15.847], [-4.802, -10.726, 16.435], [-4.771, -7.545, 15.801], [-3.062, -6.176, 17.583], [-3.021, -2.832, 17.694], [-3.041, -0.16, 17.61], [-3.065, -8.885, 17.53], [-0.426, -6.195, 17.544], [-0.444, -2.828, 17.722], [-0.439, -0.154, 17.656], [-0.429, -8.879, 17.498], [-1.738, -4.514, 19.4], [-1.746, -1.44, 19.716], [-1.752, -10.639, 19.241], [-1.72, -7.548, 19.541], [-4.779, -4.503, 19.379], [-4.782, -1.471, 19.259], [-4.791, -10.685, 19.485], [-4.774, -7.544, 19.254], [-3.37, -5.937, 21.16], [-3.407, -3.009, 21.215], [-3.481, -0.124, 21.216], [-3.412, -9.006, 21.037], [-0.082, -5.942, 21.199], [-0.075, -3.002, 21.207], [-0.019, -0.097, 21.22], [-0.057, -9.024, 21.094], [-1.714, -4.5, 22.874], [-1.791, -1.505, 22.996], [-1.766, -10.643, 22.411], [-1.739, -7.577, 22.704], [-4.746, -4.489, 23.128], [-4.795, -1.517, 23.086], [-4.73, -10.6, 22.807], [-4.745, -7.546, 22.786]]}}], "notes_on_the_results": {"notes": ["in cells 1 and 2 one or more of the contact's atoms have at least four O neighbours, as in their oxide, which the mixed layer's thickness can miss; the barrier is that of this reacted interface", "in cell 1 the two interfaces together hold much more O than the semiconductor's formula gives, as the search could add and remove atoms; a real contact with less O to draw on could have another barrier", "at electron barriers under 0.31 eV the Fermi level is inside r²SCAN's own conduction band, whose electrons may hold the barrier up", "in 1 of its 2 cells the two crystals have mixed, so the interface isn't abrupt: the barrier there is that of the mixed layer found, and not of the contact's own crystal and face, and the interface energy includes the heat of that reaction, as far as this thin cell and short search let it go", "the search could add or remove atoms at the chemical potentials given, as if from a reservoir, and the interface energy includes what that gained; had the two crystals been their only source, with pure elements left over, the same cells would give −1.96 J/m², or less if those elements reacted in turn", "the valence edge is the highest level on the k-mesh, without spin–orbit coupling, so the gap and the hole barrier may be a little over this method's converged values"]}, "run_times": ["structure search with the learned potential PET-MAD, 2 runs (174 to 235 atoms): 935 to 1,030 s each on 16 vCPUs (AMD EPYC).", "r²SCAN relaxation, 2 runs (174 to 235 atoms): 642 to 1,652 s each on 16 vCPUs (Intel Xeon).", "r²SCAN single point (174 atoms): 1,753 s on 16 vCPUs (Intel Xeon).", "r²SCAN single point (235 atoms): 285 s on 16 vCPUs (Intel Xeon)."]}